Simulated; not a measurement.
{"formula": "Ti2Ni5Cu", "space_group": "I4/mmm", "property": "Bader charges", "method": {"name": "r²SCAN, with Bader's analysis of the density", "program": "our DFT code", "known_error": "In our tests on over 100 crystals, our DFT code's and VASP's mean charges of an element differed by 0.01 e in the median, and by about 0.3 e at most, in perchlorates, where our DFT code's match a calculation with all the electrons."}, "notes": ["A Bader charge is not an oxidation state: in a salt it's usually smaller, and in an alloy it also counts how the atoms share the space.", "Our own script averages the atoms' charges, and gives any maximum of the density on a bond between two like atoms of a non-metal or metalloid to those atoms.", "Electrons between the atoms, as in an electride, count as an atom's unless the density has a maximum there."], "structure": {"cell": {"a": 5.161, "c": 6.989}, "sites": [["Ti", "4c", 0, 0.5, 0], ["Ni", "2a", 0, 0, 0], ["Ni", "8f", 0.25, 0.25, 0.25], ["Cu", "2b", 0, 0, 0.5]], "relaxed_in": "r²SCAN", "starting_structure": "a calculated one from the Alexandria database"}, "values": {"mean_charges_e": {"Ti": 1.46, "Ni": -0.51, "Cu": -0.34}, "mean_basin_volumes_Å3": {"Ti": 9.0, "Ni": 12.6, "Cu": 12.1}}, "ground_state": {"method": "r²SCAN", "program": "our DFT code", "energy_above_hull_meV_per_atom": 95, "magnetic_order": "none"}, "run_times": {"this_property": ["Our DFT code, r²SCAN single point with Bader charges (8 atoms, 10×10×10 k-mesh): 22 s on 4 vCPUs (AMD EPYC)."]}}